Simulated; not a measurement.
{"formula": "Gd6AmO12", "space_group": "R-3", "property": "Bader charges", "method": {"name": "r²SCAN, with Bader's analysis of the density", "program": "our DFT code", "known_error": "In our tests on over 100 crystals, our DFT code's and VASP's mean charges of an element differed by 0.01 e in the median, and by about 0.3 e at most, in perchlorates, where our DFT code's match a calculation with all the electrons."}, "notes": ["Sites are numbered by element in the order of the structure's list, and are given only where an element's atoms differ by 0.05 e or more.", "A Bader charge is not an oxidation state: in a salt it's usually smaller, and in an alloy it also counts how the atoms share the space.", "Our own script averages the atoms' charges, and gives any maximum of the density on a bond between two like atoms of a non-metal or metalloid to those atoms.", "The values leave out spin–orbit coupling.", "The remaining notes are on the crystal's structure and ground state.", "Nearly all the compounds of Am from which the hull is built are copies of like elements' compounds, so a missing competing phase is likelier than usual.", "A partly filled 5f shell has several states in r²SCAN, and a calculation can end in one that is up to 0.1 eV per atom above the lowest, with another gap and another ranking of the magnetic orders. In our tests against measurement, r²SCAN bound trivalent americium too weakly, by about 0.8 eV for each Am atom, and tetravalent by 0.4. So it can make americium divalent where it really isn't.", "r²SCAN puts the filled 5f levels of americium too high and the empty ones too low, so the real gap may be much wider than r²SCAN's, as it was by 1.5 to 2 eV in our tests of three dioxides.", "r²SCAN can choose the wrong magnetic order, or give one to a crystal that really has none."], "caution": "The crystal's structure or ground state is in some doubt; see the notes after the results.", "values": {"mean_charges_e": {"Gd": 2.15, "Am": 2.51, "O": -1.29}, "charges_of_unlike_sites_e": {"O1": -1.39, "O2": -1.19}, "mean_basin_volumes_Å3": {"Gd": 14.7, "Am": 14.1, "O": 14.5}}, "structure": {"cell": {"a": 10.026, "c": 9.537}, "sites": [["Gd", "18f", 0.0414, 0.2536, 0.6431], ["Am", "3a", 0, 0, 0], ["O", "18f", 0.0331, 0.2229, 0.4004], ["O", "18f", 0.0409, 0.1958, 0.889]], "relaxed_in": "r²SCAN", "starting_structure": "a guess, made by putting other elements into another crystal's structure, with its cell estimated from like compounds, by learned potentials and a fit to DFT's volumes"}, "ground_state": {"method": "r²SCAN", "program": "our DFT code", "energy_above_hull_meV_per_atom": 0, "magnetic_order": "antiferromagnetic"}, "notes_on_the_results": {"notes": ["The remaining notes are on the crystal's structure and ground state.", "The ground state's moments on americium are the spins alone, without the orbital moments that spin–orbit coupling brings. The real moments on americium, and their order, may be quite different, or they may vanish.", "The ground state's band edges weren't searched for again with spin–orbit coupling, so its gap with that may be too wide."]}, "run_times": {"this_property": ["Our DFT code, r²SCAN single point with Bader charges (38 atoms, 80 k-points, spin-polarised): 3.6 min on 16 vCPUs (Intel Xeon)."]}}